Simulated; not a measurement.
{"formula": "BaYAuSe2S", "space_group": "Cmcm", "property": "Bader charges", "method": {"name": "r²SCAN+rVV10, with Bader's analysis of the density", "program": "our DFT code", "known_error": "In our tests on over 100 crystals, our DFT code's and VASP's mean charges of an element differed by 0.01 e in the median, and by about 0.3 e at most, in perchlorates, where our DFT code's match a calculation with all the electrons."}, "notes": ["A Bader charge is not an oxidation state: in a salt it's usually smaller, and in an alloy it also counts how the atoms share the space.", "Our own script averages the atoms' charges, and gives any maximum of the density on a bond between two like atoms of a non-metal or metalloid to those atoms.", "The values leave out spin–orbit coupling.", "The remaining notes are on the crystal's structure and ground state.", "The gap in r²SCAN+rVV10 is typically 20 to 30% too narrow, by our tests."], "structure": {"cell": {"a": 4.178, "b": 13.93, "c": 10.431}, "sites": [["Ba", "4c", 0, 0.2577, 0.25], ["Y", "4a", 0, 0, 0], ["Au", "4c", 0, 0.5316, 0.25], ["Se", "8f", 0, 0.3593, 0.5491], ["S", "4c", 0, 0.9264, 0.25]], "relaxed_in": "r²SCAN+rVV10", "starting_structure": "a calculated one from the Open Quantum Materials Database"}, "values": {"mean_charges_e": {"Ba": 1.46, "Y": 1.98, "Au": -0.17, "Se": -1.1, "S": -1.08}, "mean_basin_volumes_Å3": {"Ba": 25.9, "Y": 14.8, "Au": 22.9, "Se": 31.7, "S": 24.9}}, "ground_state": {"method": "r²SCAN+rVV10", "program": "our DFT code", "energy_above_hull_meV_per_atom": 28, "magnetic_order": "none"}, "run_times": {"this_property": ["Our DFT code, r²SCAN+rVV10 single point with Bader charges (12 atoms, 144 k-points): 37 s on 4 vCPUs (AMD EPYC)."]}}